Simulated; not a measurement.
{"formula": "Ba2CuAu6Ge", "space_group": "R-3m", "property": "plasma frequency and Fermi velocity", "method": {"name": "r²SCAN", "program": "The DFT code and BoltzTraP2 26.3.1", "known_error": "In our tests on 28 metals, its plasma frequencies missed the measured ones by 13% in the median and were mostly too high, most of all in the magnets Fe and FeSn, at 1.7 and 2.6 times the measured."}, "notes": ["BoltzTraP2 interpolated the bands from 1720 irreducible k-points. The sums over the Fermi surface are at 300 K, without spin–orbit coupling. The plasma frequency is Drude's, unscreened. All electrons are taken to have one mean free path λ, which isn't calculated. Correlations that make electrons heavier are left out."], "values": {"plasma_frequency_eV": 4.08, "rms_fermi_velocity_1e5_m_per_s": 5.91, "resistivity_times_mean_free_path_1e-16_ohm_m2": 19.7, "lowest_plasma_frequency_eV": 3.22, "highest_plasma_frequency_eV": 4.45, "resistivity_times_mean_free_path_along_best_axis_1e-16_ohm_m2": 16.8, "resistivity_times_mean_free_path_along_worst_axis_1e-16_ohm_m2": 30.2}, "structure": {"cell": {"a": 6.842, "c": 17.838}, "sites": [["Ba", "6c", 0, 0, 0.2815], ["Cu", "3a", 0, 0, 0], ["Au", "18h", 0.1402, 0.8598, 0.1068], ["Ge", "3b", 0, 0, 0.5]], "relaxed_in": "r²SCAN", "starting_structure": "a calculated one from the Alexandria database"}, "ground_state": {"method": "r²SCAN", "program": "dft", "energy_above_hull_meV_per_atom": 66, "magnetic_order": "none"}, "notes_on_the_results": {"notes": ["The plasma frequency is 4.45 eV in the ab plane and 3.22 along c, with a root mean square of 4.08. On their own k-mesh, these sums have 0.44 states per eV and atom at the Fermi level.", "The resistivity times λ is 16.8 × 10⁻¹⁶ Ω m² in the ab plane and 30.2 along c, with a harmonic mean of 19.7.", "The remaining notes are on the crystal's structure and ground state.", "The crystal's relaxation began in space group C2/m with 10 atoms in the primitive cell, and ended within 0.03 Å of the higher symmetry of space group R-3m."]}, "run_times": {"this_property": ["r²SCAN single point with band energies, 8 runs (10 atoms, 200 k-points): from 16 s (bands at 238 k-points) to 80 s (bands at 642 k-points) on 16 vCPUs, summing to 4.5 min.", "BoltzTraP2, band interpolation and Boltzmann transport, 4 runs (10 atoms, 5 bands): from 5 s (88 irreducible k-points) to 13 s (1,720 irreducible k-points) on 4 vCPUs (Intel Xeon), summing to 29 s.", "Together these used 74 vCPU-minutes."]}}